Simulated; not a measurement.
{"formula": "Y5Sc2", "space_group": "C2/c", "property": "Bader charges", "method": {"name": "r²SCAN, with Bader's analysis of the density", "program": "our DFT code", "known_error": "In our tests on over 100 crystals, our DFT code's and VASP's mean charges of an element differed by 0.01 e in the median, and by about 0.3 e at most, in perchlorates, where our DFT code's match a calculation with all the electrons."}, "notes": ["Sites are numbered by element in the order of the structure's list, and are given only where an element's atoms differ by 0.05 e or more.", "A Bader charge is not an oxidation state: in a salt it's usually smaller, and in an alloy it also counts how the atoms share the space.", "Our own script averages the atoms' charges, and gives any maximum of the density on a bond between two like atoms of a non-metal or metalloid to those atoms.", "Electrons between the atoms, as in an electride, count as an atom's unless the density has a maximum there.", "The remaining notes are on the crystal's structure and ground state.", "r²SCAN can give a metal moments that are too large, or that the real one lacks, and can choose the wrong order."], "caution": "The crystal's structure or ground state is in some doubt; see the notes after the results.", "values": {"mean_charges_e": {"Y": 0.23, "Sc": -0.58}, "charges_of_unlike_sites_e": {"Y1": 0.45, "Y2": 0.36, "Y3": -0.01}, "mean_basin_volumes_Å3": {"Y": 30.2, "Sc": 33.5}}, "structure": {"cell": {"a": 15.632, "b": 6.137, "c": 9.108, "beta": 94.11}, "sites": [["Y", "4e", 0, 0.178, 0.25], ["Y", "8f", 0.1373, 0.1716, 0.9616], ["Y", "8f", 0.216, 0.3395, 0.3219], ["Sc", "8f", 0.0698, 0.3368, 0.6071]], "relaxed_in": "r²SCAN", "starting_structure": "a calculated one from the Alexandria database"}, "ground_state": {"method": "r²SCAN", "program": "our DFT code", "energy_above_hull_meV_per_atom": 30, "magnetic_order": "ferromagnetic", "kind_of_order_is_decided_in_this_method": false}, "notes_on_the_results": {"notes": ["The remaining notes are on the crystal's structure and ground state.", "The magnetic order is undecided, since the lowest states are too close to rank with confidence."]}, "run_times": {"this_property": ["Our DFT code, r²SCAN single point with Bader charges (14 atoms, 240 k-points, spin-polarised): 2.4 min on 16 vCPUs (AMD EPYC)."]}}